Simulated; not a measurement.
{"formula": "Fr3RbS2", "space_group": "P-4m2", "property": "refractive index and optical absorption", "method": {"name": "r²SCAN+rVV10 by independent particles, moved to HSE06's gap, without excitons, local fields, phonons or spin–orbit coupling", "program": "dft", "known_error": "In our tests on 54 crystals with direct gaps over 1.2 eV, it missed the refractive index measured below the gap by 3% on average, while Abbe numbers were about a quarter too high, and absorption near the edge was often only half the measured."}, "notes": ["The onsets share the error of HSE06's gap. In our tests on 150 semiconductors to which it gave 1 to 4 eV, HSE06 missed the measured gap by 0.3 eV on average, and was up to about 1 eV too narrow in ionic ones.", "The remaining notes are on the crystal's structure and ground state.", "Nearly all the compounds of Fr from which the hull is built are copies of like elements' compounds, so a missing competing phase is likelier than usual.", "The gap in r²SCAN+rVV10 is typically 20 to 30% too narrow, by our tests."], "caution": "Some of these results are doubtful; see the notes after them.", "values": {"refractive_index_at_long_wavelengths": 1.92, "electronic_permittivity": 3.69, "refractive_index_at_589_nm": 2.02, "birefringence_at_long_wavelengths": 0.0, "birefringence_at_589_nm": 0.001, "abbe_number": null, "onset_of_direct_absorption_at_1_per_μm_eV": 3.04, "onset_above_band_gap_eV": 0.75, "onset_of_direct_absorption_at_10_per_μm_eV": 3.55, "direct_absorption_at_589_nm_per_μm": 0, "efficiency_of_an_ideal_solar_cell_0.5_μm_thick_by_direct_absorption_percent": 3.3}, "structure": {"cell": {"a": 5.744, "c": 8.119}, "sites": [["Fr", "1a", 0, 0, 0], ["Fr", "1b", 0.5, 0.5, 0], ["Fr", "1c", 0.5, 0.5, 0.5], ["Rb", "1d", 0, 0, 0.5], ["S", "2g", 0, 0.5, 0.2582]], "relaxed_in": "r²SCAN+rVV10", "starting_structure": "a guess, made by putting other elements into another crystal's structure, with its cell estimated from like compounds, by learned potentials and a fit to DFT's volumes"}, "ground_state": {"method": "r²SCAN+rVV10", "program": "dft", "energy_above_hull_meV_per_atom": 28, "magnetic_order": "none"}, "notes_on_the_results": {"notes": ["Every transition is moved up by 0.66 eV, which makes the least direct gap 2.39 eV, as in HSE06. The band gap in HSE06 is 2.29 eV, and without phonons nothing is absorbed between the two.", "The transition across r²SCAN+rVV10's least direct gap, at Γ, is weak: its Kane energy 2|p|²/m is 0.02 eV, as a mean over polarisations (0.03 across c and 0.00 along c). That is summed over the 2 transitions within about 0.03 eV of the lowest. The first transition at that point whose mean Kane energy is 1 eV or more lies 0.64 eV higher.", "Direct absorption that is under 1 per μm, but can still matter in a thick piece, begins at the least direct gap of 2.39 eV.", "The polarisations' onsets lie close together: their spread, from where one reaches 1 per μm to where all do, is 0.01 eV.", "Up to 9 eV, the mean ε₂, smoothed by 0.1 eV, has peaks of 5.1 at 4.1 eV, 4.8 at 5.9 eV and 3.2 at 8.0 eV.", "The mean index rises by 0.0992 from 656 to 486 nm, for an Abbe number of 10.3, which doesn't count, since the crystal absorbs at or near those wavelengths.", "Sunlight (AM1.5G) offers 9.1 mA/cm² above the band gap of 2.29 eV, of which a film 500 nm thick on a mirror, with no reflection at its front, absorbs 1.8 by direct transitions. With only the radiative loss of a perfect absorber with that gap, a film's efficiency would be 3.3%.", "Spin–orbit coupling, which is left out, narrows the least direct gap by 0.10 eV, and may move the onsets by as much."]}, "run_times": {"this_property": ["HSE06 single point (6 atoms, 32 k-points): 6 s on 16 vCPUs (AMD EPYC).", "r²SCAN+rVV10 single point with independent-particle optics, 2 runs (6 atoms, 64 k-points): 29 s (1 k-point for the optics, 15 empty bands) and 2.0 min (45 empty bands, k·p interpolation between the k-points) on 4 vCPUs (Intel Xeon).", "Together these used 12 vCPU-minutes."]}}